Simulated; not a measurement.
{"formula": "V2O5", "space_group": "P2_1/c", "property": "relaxed structure and formation energy", "method": {"name": "r²SCAN+rVV10", "program": "dft", "known_error": "On layered crystals in our tests, it missed measured formation enthalpies by 0.08 eV per atom and volumes by 1.9% on average. Its competing phases and elements may have used any of our builds. Put on one zero, their energies agreed within 0.13 meV per atom in nine of ten, but about one magnetic run in fifty ended in another state."}, "notes": ["DFT took every step of the relaxation. No distortion of lower symmetry was looked for, except any that an order of spins or orbitals brings, so the crystal may be unstable against one.", "The hull is built from a list of measured and predicted phases of these elements, in the same method. Most of those were relaxed by a learned potential and then loosely by DFT, which in a few left the potential's cell as it was.", "In our tests the cohesive energies of 22 transition metals missed by 0.4 eV per atom on average, and a compound carries its elements' errors in proportion.", "A label such as V1 counts that element's sites, in the structure's order.", "The formation energy is relative to bcc V and O₂ molecules.", "In our tests on thirteen oxides of pentavalent V, the gap in r²SCAN was from 13% narrower than the measured one to 30% wider, and more often wider."], "caution": "Some of these results are doubtful; see the notes after them.", "structure": {"cell": {"a": 9.756, "b": 5.182, "c": 7.327, "beta": 112.77}, "sites": [["V", "4e", 0.1111, 0.041, 0.2915], ["V", "4e", 0.3798, 0.7073, 0.2112], ["O", "4e", 0.0444, 0.1425, 0.7226], ["O", "4e", 0.1828, 0.5704, 0.6378], ["O", "4e", 0.2398, 0.479, 1.0226], ["O", "4e", 0.3621, -0.1183, 0.9107], ["O", "4e", 0.4727, 0.479, 0.7888]], "relaxed_in": "r²SCAN+rVV10", "before_relaxation": {"source": "a calculated one from the Materials Project", "space_group": "P2_1/c", "cell": {"a": 10.23, "b": 5.36, "c": 8.951, "beta": 114.59}, "sites": [["V", "4e", 0.1171, 0.0033, 0.2932], ["V", "4e", 0.3821, 0.5687, 0.2077], ["O", "4e", 0.0275, 0.2003, 0.7299], ["O", "4e", 0.1885, 0.5796, 0.6672], ["O", "4e", 0.2463, 0.5246, 0.9989], ["O", "4e", 0.3234, 0.0406, 0.8378], ["O", "4e", 0.4828, 0.6433, 0.7889]]}}, "values": {"formation_energy_eV_per_atom": -2.468, "energy_above_hull_meV_per_atom": 39, "cohesive_energy_eV_per_atom": 5.91, "band_gap_eV": 2.08, "gap_is_direct": false, "least_direct_gap_eV": 2.17, "density_g_per_cm3": 3.54, "volume_Å3_per_atom": 12.2, "magnetic_order": "none", "dimensions_of_bonding": 3, "is_polar": false, "nearest_neighbours_Å": {"V–O": 1.6}, "neighbours": {"V1": "4 O (1 at 1.64, 1 at 1.68 and 2 at 1.76 Å) [VO₄ tetrahedron, angles 106 to 113°]", "V2": "6 O at 1.60 to 2.32 Å [VO₆ octahedron, uneven bonds, angles 78 to 103°]", "O1 and O5": "2 V at 1.73 to 1.84 Å (137 to 143° apart)", "O2 and O3": "2 V (1 at 1.64 to 1.68 and 1 at 1.93 to 2.12 Å) (127 to 144° apart)", "O4": "2 V at 1.60 and 2.32 Å (139° apart)"}, "shortest_distances_of_other_pairs_Å": {"V–V": 3.28}, "lowest_mixture_of_other_formulas": [{"formula": "V3O7", "space_group": "I4/mmm", "share_of_atoms": 0.952, "formation_energy_eV_per_atom": -2.563, "structure_is_from": "the Materials Project"}, {"formula": "O2", "space_group": "C2/m", "share_of_atoms": 0.048, "formation_energy_eV_per_atom": -0.068, "structure_is_from": "the Materials Project"}], "energy_above_that_mixture_meV_per_atom": -23}, "measured": ["Measured on V2O5 (Pmmn): band gap 2.34 eV.", "Measured on V2O5 (Pmmn): cohesive energy 5.68 eV per atom (atomization enthalpy at 298 K, from measured heats, thermochemical cycle).", "Measured on V2O5 (Pmmn): cohesive energy 5.56 eV per atom.", "Measured on V2O5 (orthorhombic, Pmmn): cohesive energy 5.629 eV per atom (atomization energy at 0 K).", "Measured on V2O5 (Pmmn): density 3.357 g/cm³.", "Measured on V2O5 (Pmmn): density 3.352 g/cm³ (295.75 K, pyknometry).", "Measured on V2O5 (rhombic, Pmmn): density 3.357 g/cm³ (291 K).", "Measured on V2O5 (Pmmn): formation enthalpy -373 kcal/mol, or -2.31 eV/atom (298 K).", "Measured on V2O5 (Pmmn): formation enthalpy -380 kcal/mol (298 K).", "Measured on V2O5 (Pmmn): formation enthalpy -1600 kJ/mol (298 K).", "Measured on V2O5 (phase not stated): optical gap 2.2 eV (undoped).", "Measured on V2O5 (orthorhombic alpha-V2O5, Pmmn): optical gap 2.47 eV (powder, UV-Vis absorption).", "Measured on V2O5 (Pmmn): smallest direct gap 2.3 eV (powder, diffuse reflectance).", "Measured on V2O5 (Pmmn): volume 12.91 Å³/atom (diffraction).", "Measured on V2O5 (Pmmn): volume 12.65 Å³/atom (diffraction).", "Measured on V2O5 (Pmmn): volume 12.80 Å³/atom (292 K, diffraction)."], "notes_on_the_results": {"notes": ["The crystal's relaxation moved far from the starting structure.", "Through its 4 O, V1 shares corners with 4 V (V–O–V 127 to 144°). Through its 6 O, V2 shares corners with 6 V (V–O–V 127 to 144°).", "The crystal's strongest bonds, judged by their lengths, formed layers before its relaxation, and now form a three-dimensional network. A bond that joins them, V–O, has shortened from 2.65 to 2.12 Å.", "Started from a learned potential's guess instead, DFT ends with 20 of the 28 atoms over 0.15 Å from the places that are given, by up to 0.96 Å for O, in a cell that is strained by up to 8%. That is 657 meV higher for all 28 atoms together, or 23 meV per atom.", "The crystal lies 39 meV per atom above another structure of this formula, one from our own calculations in space group P4/n. That structure has a formation energy of −2.507 eV per atom and 12.1 Å³ per atom, and is listed with 14 atoms in its primitive cell. On its own mesh of k-points, that structure's gap is 1.6 eV in r²SCAN+rVV10.", "Another structure of this formula, a measured one (COD 2020756) in space group Pmmn, lies 26 meV per atom below the crystal.", "No moments survive from a start with parallel spins.", "The band gap is indirect, from the zone-boundary point k = (0.5, 0.5, −0.5) to the zone-boundary point k = (0.5, 0, 0). The least direct gap lies at a point near k = (0.08, 0, 0.41). Here k is in the reciprocal axes of the conventional cell."]}, "run_times": {"relaxation_and_ground_state": ["The learned potential PET-OMat, first guess at the structure, which DFT may not use (28 atoms): 98 s on 4 vCPUs (AMD EPYC).", "r²SCAN+rVV10 single point, 3 runs (28 atoms): from 13 s (24 k-points, spin-polarised) to 15 s (120 k-points) on 16 vCPUs (AMD EPYC), summing to 43 s.", "r²SCAN+rVV10 relaxation, 6 runs (28 atoms): from 9 s (24 k-points, 2 steps) to 22 s (18 k-points, 13 steps) on 16 vCPUs (AMD EPYC), summing to 85 s.", "r²SCAN+rVV10 single point with band energies, 3 runs (28 atoms, 36 k-points): from 11 s (bands at 40 k-points) to 15 s (bands at 89 k-points) on 16 vCPUs (AMD EPYC), summing to 38 s.", "Together these used 51 vCPU-minutes."]}}